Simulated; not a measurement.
{"formula": "GaZr2Te4", "space_group": "C2/m", "property": "optical response and colour of a metal", "method": {"name": "r²SCAN+rVV10", "program": "dft", "known_error": "In our tests on 21 metals, its reflectance near 633 nm missed the measured one by 4 percentage points in the median, but by 19 to 28 in copper, TiN and AuAl₂, and in an earlier test by 38 in VN."}, "notes": ["The spectrum is that of independent particles, without local fields or spin–orbit coupling. The free electrons' damping isn't calculated, but taken as 0.1 eV. The transitions between bands are smeared by 0.1 eV, and their lifetimes, which would smooth peaks and dips, are left out.", "A reflectance is a flat surface's at normal incidence, and the colour is that of its mirror reflection in daylight. They and ε are means over polarisations. The film is free-standing and has that mean ε, and the sunlight is AM1.5G. The sphere is far smaller than the wavelength, and a value for a range is a mean over photon energy. The dip is the lowest clear local minimum from 390 to 750 nm, and its place is only rough.", "The lowest plasmon is taken as the first energy at which ε₁ rises through zero with an ε₂ under 2, or under 5 if that zero is sharp. The strongest peak of energy loss can lie far higher. Over 8 eV ε₁ often grazes zero, so the plasmon can be many eV wide, and another zero could have counted. Its energy hasn't been tested against measurement."], "values": {"unscreened_plasma_energy_of_free_electrons_eV": 2.83, "least_unscreened_plasma_energy_over_polarisations_eV": 1.9, "polarisation_of_plasmon_and_onset": "in the direction in which the crystal conducts best", "lowest_plasmon_eV": 16.52, "interband_onset_eV": null, "reflectance_percent": {"450 nm": 30, "550 nm": 26, "633 nm": 38, "650 nm": 41}, "permittivity_at_633_nm": {"ε1": 3.6, "ε2": 7.0}, "dip_in_reflectance": {"wavelength_nm": 530, "reflectance_percent": 25}, "interband_ε2": {"0.5 eV": 7.2, "0.75 eV": 4.5, "1 eV": 8.7, "1.25 eV": 14, "1.5 eV": 15, "2 eV": 6.6, "3 eV": 8.2, "5 eV": 9.8}, "colour_CIELAB": {"L*": 60, "a*": 12, "b*": -2, "C*": 12}, "sunlight_absorbed_by_an_opaque_piece_percent": 61, "daylight_through_a_10_nm_film_percent": 55, "width_of_hyperbolic_range_eV": 0.01, "absorption_of_a_small_sphere_in_water_um2_per_um3": {"400 to 700 nm": 13, "700 to 1350 nm": 5.7}, "mean_interband_ε2_from_800_to_2500_nm": 10}, "structure": {"cell": {"a": 16.99, "b": 3.985, "c": 6.904, "beta": 113.48}, "sites": [["Ga", "2a", 0, 0, 0], ["Zr", "4i", 0.2533, 0, 0.26], ["Te", "4i", 0.1326, 0, 0.4673], ["Te", "4i", 0.3631, 0, 0.0273]], "relaxed_in": "r²SCAN+rVV10", "starting_structure": "a calculated one from the Alexandria database"}, "ground_state": {"method": "r²SCAN+rVV10", "program": "dft", "energy_above_hull_meV_per_atom": 108, "magnetic_order": "none"}, "notes_on_the_results": {"notes": ["The free electrons' plasma energy is 2.83 eV (3.3 along b, 3.1 along c and 1.9 perpendicular to the bc plane). The plasmon is given for light polarised in the direction in which the crystal conducts best. That polarisation's ε₁ first rises through zero at 0.73 eV, but with an ε₂ of 7.4 that is too damped to count as a plasmon. The lowest zero that is sharp, or has little loss, is the plasmon at 16.52 eV.", "Up to 8 eV, the mean ε₂ of the transitions between bands has local peaks of 16 at 1.4 eV and 15 at 4.4 eV. For light polarised in the direction in which the crystal conducts best, the ε₂ of the transitions between bands is already over 1 at 0.3 eV, the lowest energy that is looked at, so no onset is given. A clear window, in which it stays under 1 just above the plasmon, is looked for only where the plasmon lies under 5 eV.", "At 633 nm, by axis, ε is −1.2 + 6.2i along c, −0.74 + 7.3i along b and 13 + 7.5i perpendicular to the bc plane. Depending on the polarisation, the reflectance runs from 36 to 39%, a contrast of 3 points.", "Between 0.5 and 5 eV, a small sphere of it in water absorbs with its most prominent peak at 2.00 eV, where its cross-section for each volume is 20 μm² per μm³ and ε is −0.60 + 5.7i for the polarisation that absorbs most. By 5 eV that cross-section has risen further, to 51. The sphere's plasmon needs ε₁ near −3.5 and a small ε₂.", "From 1.49 eV to 2.04 eV, ε₁ is negative for one polarisation and positive for another, and that is the widest of several such stretches. But to count as hyperbolic it has to be larger in size than ε₂ in both, and no such range is 0.05 eV wide. Within that stretch it comes nearest at 1.72 eV, where ε is −4.6 + 11i along c and 12 + 6.6i perpendicular to the bc plane."]}, "run_times": {"this_property": ["r²SCAN+rVV10 single point with independent-particle optics (7 atoms, 405 k-points, 120 bands, k·p interpolation between the k-points): 33 s on 16 vCPUs (AMD EPYC)."]}}